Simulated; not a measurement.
{"material": "Ag(111) on B-ended Mo₂B(001) (CuAl₂ structure)", "family": "metal films on borides", "design": {"metal": "Ag(111)", "substrate": "Mo2B(001):B"}, "interface": "Ag(111) on B-ended Mo₂B(001) (CuAl₂ structure)", "metal_structure": "fcc", "model": "A clean film on a clean face, at 0 K. It is strained to a common cell with at least six of its atoms to a layer, and never to a smaller one or a multiple of that, even where the two lattices match, so it usually meets the face at many different sites. The work of adhesion is the work to part them, or twice the metal's surface energy if that is less. The contact angle follows from it by the Young–Dupré equation.", "method": "r²SCAN+rVV10 with PAW at 450 eV, in the DFT code. The learned potential PET-MAD searched for the face's reconstruction and the film's placing, and DFT relaxed the lowest that it found, with the ceramic's lower half held and the film's outer layers rigid. There is no dipole correction. Each material's crystal and surface energy, and an insulator's band edges, were calculated once beforehand, and aren't among this design's timed runs.", "check_against_measurements": {"summary": "The work of adhesion was compared with published wetting, mostly read at second hand (Samsonov 1973, Passerone 2006 and 2007, and others). Nearly all is of liquid drops, whose works were divided by 0.78, the median ratio of the liquids' measured tensions to the calculated surface energies. On 18 pairs, changes were 1.21 J/m² off, against 1.36 for predicting none. All 18 were calculated to wet fully, though 13 were measured at over 90°, perhaps on oxidised faces. Each value is then twice the metal's surface energy, whatever the substrate. With one disputed pair, Cu on TiB₂, the method is no better than predicting no change. The height is unchecked. Those pairs are all on TiB₂, ZrB₂ and HfB₂, so the other borides are unchecked, as are films of Sb, Bi and compounds.", "properties": {"work of adhesion": {"bar": "missed, with an error in a change of 1.21 J/m² where at most 0.45 was allowed, and 55% of signs right where 80% were needed", "least_change_taken_as_resolved": "1.3 J/m²"}}}, "warnings": ["This face's ending names its highest atoms, or an ionic crystal's highest cation, which needn't make up its whole outer plane."], "work_of_adhesion_J_per_m2": 2.48, "work_to_part_J_per_m2": 2.53, "work_to_part_before_sides_relax_J_per_m2": 2.63, "work_to_part_by_PET_MAD_J_per_m2": 2.03, "contact_angle_degrees": 0, "metal_surface_energy_J_per_m2": 1.24, "ceramic_surface_energy_mean_of_both_faces_J_per_m2": 3.36, "first_layer_above_highest_ceramic_atom_angstrom": 1.8, "first_layer_to_nearest_ceramic_atom": {"Ag–Mo": {"least_angstrom": 2.89, "mean_angstrom": 2.96}, "Ag–B": {"least_angstrom": 2.14, "mean_angstrom": 2.43}}, "in_the_top_angstrom_of_a_cell_of_the_bare_face": "2 B and 4 Mo", "area_angstrom2": 91.7, "film_principal_strains": [0.0494, -0.0649], "angle_as_laid_between_film_shortest_in_plane_bond_and_face_shortest_repeat_degrees": 8.1, "k_mesh": [4, 2, 1], "crystals": ["Mo₂B is indexed in I4/mcm, with a = 5.530 Å, c = 4.740 Å, as DFT relaxed it. It started from the Crystallography Open Database's entry 1511240, which PET-MAD relaxed first."], "structure_relaxed_by_PET_MAD": {"cell_angstrom": [[5.53, 5.53, 0.0], [-11.06, 5.53, 0.0], [0.0, 0.0, 27.82]], "elements": ["Mo", "Mo", "Mo", "Mo", "Mo", "Mo", "Mo", "Mo", "Mo", "Mo", "Mo", "Mo", "B", "B", "B", "B", "B", "B", "Mo", "Mo", "Mo", "Mo", "Mo", "Mo", "Mo", "Mo", "Mo", "Mo", "Mo", "Mo", "B", "B", "B", "B", "B", "B", "Mo", "Mo", "Mo", "Mo", "Mo", "Mo", "Mo", "Mo", "Mo", "Mo", "Mo", "Mo", "B", "B", "B", "B", "B", "B", "Mo", "Mo", "Mo", "Mo", "Mo", "Mo", "Mo", "Mo", "Mo", "Mo", "Mo", "Mo", "B", "B", "B", "B", "B", "B", "Ag", "Ag", "Ag", "Ag", "Ag", "Ag", "Ag", "Ag", "Ag", "Ag", "Ag", "Ag", "Ag", "Ag", "Ag", "Ag", "Ag", "Ag", "Ag", "Ag", "Ag", "Ag", "Ag", "Ag", "Ag", "Ag", "Ag", "Ag", "Ag", "Ag", "Ag", "Ag", "Ag", "Ag", "Ag", "Ag", "Ag", "Ag", "Ag", "Ag", "Ag", "Ag", "Ag", "Ag", "Ag", "Ag", "Ag", "Ag", "Ag", "Ag", "Ag", "Ag"], "positions_angstrom": [[-1.894, 6.528, 5.507], [-7.424, 6.528, 5.507], [-1.894, 0.998, 5.507], [-4.538, 7.428, 5.504], [0.992, 1.898, 5.504], [0.992, 7.428, 5.504], [-3.636, 10.07, 5.502], [1.894, 4.54, 5.502], [-3.636, 4.54, 5.502], [-6.521, 3.633, 5.5], [-6.521, 9.163, 5.5], [-0.991, 3.633, 5.5], [-2.765, 8.298, 6.698], [2.765, 2.768, 6.698], [-2.765, 2.768, 6.698], [-5.53, 5.529, 6.406], [-5.53, 11.059, 6.406], [-0.0, 5.529, 6.406], [-4.594, 9.263, 7.783], [0.936, 3.733, 7.783], [-4.594, 3.733, 7.783], [-7.328, 4.594, 7.783], [3.732, 4.594, 7.783], [-1.798, 4.594, 7.783], [-0.935, 7.329, 7.784], [-6.465, 7.329, 7.784], [-0.935, 1.799, 7.784], [-3.731, 6.465, 7.784], [-9.262, 6.465, 7.784], [1.799, 6.465, 7.784], [-2.765, 8.295, 8.983], [2.765, 2.765, 8.983], [-2.765, 2.765, 8.983], [-5.53, 5.53, 8.982], [0.0, 0.0, 8.982], [-0.0, 5.53, 8.982], [-1.827, 6.47, 10.204], [-7.358, 6.481, 10.192], [-1.825, 0.94, 10.203], [-4.58, 7.369, 10.194], [0.946, 1.831, 10.198], [0.943, 7.347, 10.209], [-3.702, 10.117, 10.204], [1.823, 4.59, 10.207], [-3.702, 4.576, 10.195], [-6.478, 3.69, 10.192], [-6.471, 9.242, 10.202], [-0.946, 3.7, 10.198], [-5.529, 5.527, 11.356], [0.003, 0.006, 11.408], [-0.003, 5.519, 11.418], [-2.762, 8.292, 11.425], [2.779, 2.783, 11.41], [-2.776, 2.744, 11.416], [-4.586, 9.251, 12.546], [0.924, 3.679, 12.528], [-4.619, 3.679, 12.518], [-7.345, 4.591, 12.527], [3.709, 4.609, 12.559], [-1.864, 4.594, 12.513], [-0.944, 7.333, 12.553], [-6.443, 7.375, 12.515], [-0.924, 1.846, 12.529], [-3.713, 6.463, 12.526], [-9.194, 6.461, 12.501], [1.826, 6.445, 12.562], [-2.763, 8.292, 13.379], [2.768, 2.764, 13.312], [-2.766, 2.757, 13.323], [-5.53, 5.528, 13.177], [0.03, 0.041, 13.308], [-0.028, 5.484, 13.329], [-0.783, 3.87, 15.113], [3.432, 6.804, 15.142], [2.109, 4.312, 15.118], [-2.365, 6.088, 15.111], [-3.682, 3.552, 15.269], [0.525, 6.548, 15.258], [-5.549, 5.548, 15.329], [-1.207, 8.638, 15.17], [-7.374, 7.575, 15.272], [-8.678, 5.01, 15.1], [-4.331, 7.975, 15.156], [-10.25, 7.229, 15.101], [-6.032, 10.1, 15.255], [0.552, 4.739, 17.545], [-0.727, 2.16, 17.53], [3.494, 5.114, 17.566], [-1.142, 6.874, 17.576], [-2.358, 4.325, 17.582], [1.87, 7.296, 17.602], [-4.107, 6.391, 17.579], [-5.403, 3.858, 17.604], [-5.876, 8.472, 17.58], [-7.198, 5.93, 17.587], [-2.907, 8.935, 17.534], [-8.882, 8.098, 17.58], [-10.133, 5.532, 17.548], [1.916, 5.54, 19.968], [0.64, 2.988, 19.968], [-0.637, 0.435, 19.968], [0.214, 7.667, 19.968], [-1.062, 5.115, 19.968], [-2.338, 2.562, 19.968], [-2.764, 7.242, 19.968], [-4.04, 4.689, 19.968], [-4.465, 9.368, 19.968], [-5.741, 6.816, 19.968], [-7.018, 4.264, 19.968], [-7.443, 8.943, 19.968], [-8.719, 6.391, 19.968], [-0.92, 3.555, 22.32], [3.334, 6.533, 22.32], [2.058, 3.98, 22.32], [-2.622, 5.682, 22.32], [-3.898, 3.129, 22.32], [0.356, 6.107, 22.32], [-5.6, 5.256, 22.32], [-1.346, 8.234, 22.32], [-7.301, 7.383, 22.32], [-8.577, 4.831, 22.32], [-4.323, 7.809, 22.32], [-10.279, 6.958, 22.32], [-6.025, 9.936, 22.32]]}, "structure_relaxed_by_DFT": {"cell_angstrom": [[5.53, 5.53, 0.0], [-11.06, 5.53, 0.0], [0.0, 0.0, 27.82]], "elements": ["Mo", "Mo", "Mo", "Mo", "Mo", "Mo", "Mo", "Mo", "Mo", "Mo", "Mo", "Mo", "B", "B", "B", "B", "B", "B", "Mo", "Mo", "Mo", "Mo", "Mo", "Mo", "Mo", "Mo", "Mo", "Mo", "Mo", "Mo", "B", "B", "B", "B", "B", "B", "Mo", "Mo", "Mo", "Mo", "Mo", "Mo", "Mo", "Mo", "Mo", "Mo", "Mo", "Mo", "B", "B", "B", "B", "B", "B", "Mo", "Mo", "Mo", "Mo", "Mo", "Mo", "Mo", "Mo", "Mo", "Mo", "Mo", "Mo", "B", "B", "B", "B", "B", "B", "Ag", "Ag", "Ag", "Ag", "Ag", "Ag", "Ag", "Ag", "Ag", "Ag", "Ag", "Ag", "Ag", "Ag", "Ag", "Ag", "Ag", "Ag", "Ag", "Ag", "Ag", "Ag", "Ag", "Ag", "Ag", "Ag", "Ag", "Ag", "Ag", "Ag", "Ag", "Ag", "Ag", "Ag", "Ag", "Ag", "Ag", "Ag", "Ag", "Ag", "Ag", "Ag", "Ag", "Ag", "Ag", "Ag", "Ag", "Ag", "Ag", "Ag", "Ag", "Ag"], "positions_angstrom": [[-1.894, 6.528, 5.507], [-7.424, 6.528, 5.507], [-1.894, 0.998, 5.507], [-4.538, 7.428, 5.504], [0.992, 1.898, 5.504], [0.992, 7.428, 5.504], [-3.636, 10.07, 5.502], [1.894, 4.54, 5.502], [-3.636, 4.54, 5.502], [-6.521, 3.633, 5.5], [-6.521, 9.163, 5.5], [-0.991, 3.633, 5.5], [-2.765, 8.298, 6.698], [2.765, 2.768, 6.698], [-2.765, 2.768, 6.698], [-5.53, 5.529, 6.406], [-5.53, 11.059, 6.406], [-0.0, 5.529, 6.406], [-4.594, 9.263, 7.783], [0.936, 3.733, 7.783], [-4.594, 3.733, 7.783], [-7.328, 4.594, 7.783], [3.732, 4.594, 7.783], [-1.798, 4.594, 7.783], [-0.935, 7.329, 7.784], [-6.465, 7.329, 7.784], [-0.935, 1.799, 7.784], [-3.731, 6.465, 7.784], [-9.262, 6.465, 7.784], [1.799, 6.465, 7.784], [-2.765, 8.295, 8.983], [2.765, 2.765, 8.983], [-2.765, 2.765, 8.983], [-5.53, 5.53, 8.982], [0.0, 0.0, 8.982], [0.0, 5.53, 8.982], [-1.82, 6.477, 10.17], [-7.348, 6.488, 10.162], [-1.819, 0.944, 10.169], [-4.574, 7.361, 10.161], [0.952, 1.829, 10.163], [0.946, 7.348, 10.176], [-3.708, 10.116, 10.168], [1.818, 4.59, 10.168], [-3.711, 4.574, 10.161], [-6.485, 3.702, 10.161], [-6.476, 9.245, 10.175], [-0.952, 3.705, 10.164], [-5.528, 5.533, 11.318], [0.006, 0.013, 11.365], [-0.006, 5.523, 11.369], [-2.763, 8.298, 11.391], [2.777, 2.792, 11.373], [-2.776, 2.746, 11.375], [-4.59, 9.254, 12.527], [0.916, 3.682, 12.506], [-4.615, 3.677, 12.502], [-7.344, 4.594, 12.516], [3.706, 4.619, 12.54], [-1.879, 4.607, 12.491], [-0.937, 7.344, 12.531], [-6.443, 7.392, 12.5], [-0.917, 1.859, 12.505], [-3.713, 6.474, 12.518], [-9.181, 6.462, 12.485], [1.825, 6.45, 12.543], [-2.763, 8.299, 13.349], [2.757, 2.781, 13.285], [-2.758, 2.759, 13.293], [-5.529, 5.534, 13.158], [0.036, 0.056, 13.29], [-0.036, 5.485, 13.297], [-0.768, 3.864, 15.068], [3.415, 6.774, 15.091], [2.111, 4.291, 15.092], [-2.36, 6.079, 15.099], [-3.671, 3.561, 15.235], [0.524, 6.559, 15.212], [-5.537, 5.544, 15.298], [-1.197, 8.651, 15.124], [-7.398, 7.516, 15.225], [-8.704, 4.992, 15.078], [-4.336, 7.953, 15.112], [-10.289, 7.203, 15.06], [-6.054, 10.045, 15.198], [0.555, 4.719, 17.49], [-0.734, 2.141, 17.459], [3.496, 5.091, 17.504], [-1.13, 6.865, 17.523], [-2.351, 4.313, 17.529], [1.878, 7.274, 17.538], [-4.091, 6.38, 17.525], [-5.39, 3.84, 17.539], [-5.875, 8.447, 17.51], [-7.192, 5.913, 17.535], [-2.901, 8.924, 17.481], [-8.888, 8.073, 17.519], [-10.143, 5.508, 17.499], [1.919, 5.546, 19.862], [0.643, 2.994, 19.862], [-0.633, 0.442, 19.862], [0.218, 7.674, 19.862], [-1.059, 5.121, 19.862], [-2.335, 2.569, 19.862], [-2.76, 7.248, 19.862], [-4.036, 4.696, 19.862], [-4.462, 9.375, 19.862], [-5.738, 6.823, 19.862], [-7.014, 4.27, 19.862], [-7.439, 8.95, 19.862], [-8.716, 6.397, 19.862], [-0.917, 3.561, 22.215], [3.337, 6.539, 22.215], [2.061, 3.987, 22.215], [-2.618, 5.688, 22.215], [-3.894, 3.136, 22.215], [0.36, 6.114, 22.215], [-5.596, 5.263, 22.215], [-1.342, 8.241, 22.215], [-7.298, 7.39, 22.215], [-8.574, 4.838, 22.215], [-4.32, 7.815, 22.215], [-10.275, 6.964, 22.215], [-6.021, 9.942, 22.215]]}, "work_of_adhesion_is_capped": "The calculated work to part is larger than the metal's own work of cohesion, so the work of adhesion is the latter. The work to part is the interface's, and a margin of under about 0.1 J/m² doesn't settle which would break first.", "run_times": ["search of a film's placings with PET-MAD (124 atoms): 57 s on 16 vCPUs (AMD EPYC).", "r²SCAN+rVV10 relaxation of a slab, 5 runs (52 to 124 atoms): 44 to 270 s each on 16 vCPUs (AMD EPYC, Intel Xeon)."]}